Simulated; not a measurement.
{"formula": "C16H12N2O5Pb", "space_group": "C2/c", "property": "refractive index and optical absorption", "method": {"name": "r²SCAN+rVV10 by independent particles, moved to HSE06's gap, without excitons, local fields, phonons or spin–orbit coupling", "program": "dft", "known_error": "In our tests on 54 crystals with direct gaps over 1.2 eV, it missed the refractive index measured below the gap by 3% on average, while Abbe numbers were about a quarter too high, and absorption near the edge was often only half the measured."}, "notes": ["Local fields would lower the index and the absorption most for light polarised perpendicular to its layers. In our tests on four layered semiconductors, that index less the one within the layers was 0.2 to 0.6 too high, so a large birefringence may be half the real one, and a small one many times too small or of the wrong sign. If p, d or f levels of Pb form a band edge, spin–orbit coupling mixes them, which can brighten a weak or forbidden transition, though not one that parity forbids, and can shrink the spread between polarisations.", "The onsets share the error of HSE06's gap. In our tests on 150 semiconductors to which it gave 1 to 4 eV, HSE06 missed the measured gap by 0.3 eV on average, and was up to about 1 eV too narrow in ionic ones.", "Coordinates of k are in the reciprocal axes of the conventional cell.", "The remaining notes are on the crystal's structure and ground state.", "The gap in r²SCAN+rVV10 is typically 20 to 30% too narrow, by our tests."], "structure": {"cell": {"a": 10.098, "b": 19.584, "c": 8.707, "beta": 118.17}, "sites": [["N", "8f", 0.0544, 0.1447, 0.4273], ["H", "8f", 0.0569, 0.378, 0.4133], ["H", "8f", 0.0742, 0.4764, 0.9114], ["H", "8f", 0.1307, 0.0945, 0.659], ["H", "8f", 0.1433, 0.3147, 0.6839], ["H", "8f", 0.1715, 0.3996, 0.9959], ["H", "8f", 0.1905, 0.2014, 0.8378], ["Pb", "4e", 0, 0.0347, 0.25], ["C", "8f", 0.0292, 0.2051, 0.3429], ["C", "8f", 0.0296, 0.3311, 0.3382], ["C", "8f", 0.0595, 0.2683, 0.4321], ["C", "8f", 0.1162, 0.4303, 0.8769], ["C", "8f", 0.1104, 0.1446, 0.5987], ["C", "8f", 0.1195, 0.2666, 0.6145], ["C", "8f", 0.1446, 0.2046, 0.6976], ["C", "8f", 0.2353, 0.4504, 0.8241], ["O", "4e", 0, 0.6094, 0.25], ["O", "8f", 0.1599, 0.0118, 0.0705], ["O", "8f", 0.2268, 0.4276, 0.6854]], "relaxed_in": "r²SCAN+rVV10", "starting_structure": "a measured one from the Crystallography Open Database"}, "values": {"refractive_index_at_long_wavelengths": 1.81, "electronic_permittivity": 3.29, "refractive_index_at_589_nm": 1.87, "refractive_index_at_589_nm_by_polarisation": {"at 7° from a": 1.62, "along b": 1.89, "nearly perpendicular to the ab plane": 2.08}, "birefringence_at_long_wavelengths": 0.395, "birefringence_at_589_nm": 0.463, "abbe_number": 18, "onset_of_direct_absorption_at_1_per_μm_eV": 3.64, "onset_above_band_gap_eV": 0.44, "onset_of_direct_absorption_at_10_per_μm_eV": 4.18, "direct_absorption_at_589_nm_per_μm": 0, "efficiency_of_an_ideal_solar_cell_0.5_μm_thick_by_direct_absorption_percent": 0.8}, "ground_state": {"method": "r²SCAN+rVV10", "program": "dft", "energy_above_hull_meV_per_atom": 200, "magnetic_order": "none"}, "notes_on_the_results": {"notes": ["Every transition is moved up by 1.03 eV, which makes the least direct gap 3.28 eV, as in HSE06. The band gap in HSE06 is 3.20 eV, and without phonons nothing is absorbed between the two.", "The transition across r²SCAN+rVV10's least direct gap, at a point near k = (0.42, 0.08, −0.6), is forbidden or nearly so: its Kane energy 2|p|²/m is under 0.01 eV. The first transition at that point whose mean Kane energy is 1 eV or more lies 1.19 eV higher.", "Direct absorption that is under 1 per μm, but can still matter in a thick piece, begins at the least direct gap of 3.28 eV.", "Some polarisation reaches 1 per μm at 3.51 eV, and each has done so by 4.00 eV. But they don't all reach it at once until 4.26 eV.", "Up to 10 eV, the mean ε₂, smoothed by 0.1 eV, has peaks of 4.2 at 4.8 eV, 1.9 at 6.2 eV and 2.8 at 8.2 eV."]}, "run_times": {"this_property": ["HSE06 single point with band energies (72 atoms, 12 k-points, bands at 5 k-points): 41 s on 32 vCPUs (AMD EPYC).", "r²SCAN+rVV10 single point with independent-particle optics (72 atoms, 24 k-points, 309 bands, k·p interpolation between the k-points): 2.3 min on 16 vCPUs (Intel Xeon).", "r²SCAN+rVV10 single point with independent-particle optics (72 atoms, 24 k-points, 1 k-point for the optics, 94 empty bands): 45 s on 16 vCPUs (AMD EPYC).", "Together these used 70 vCPU-minutes."]}}